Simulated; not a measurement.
{"property": "core-level binding energies and their shifts (XPS)", "surface": "amorphous SiO₂ with 4.1 OH per nm²", "species": "What this step leaves on the surface.", "step": "Later ligand exchange, on amorphous SiO₂ with 4.1 OH per nm²: first Si(OEt)₄ binds at O–H and loses OEt as EtOH; and in this step the grafted group loses OEt as EtOH to another O–H", "equation": "O–H* + O–Si(OEt)₃* → (O)₂Si(OEt)₂* + EtOH", "notation": "A star marks what is bound to the surface. The atoms before a grafted atom count the surface's hydrogens that its ligands have taken, and it may be bonded to more. OEt is ethoxo.", "molecules": ["Si(OEt)₄, tetraethoxysilane (TEOS)", "EtOH, ethanol"], "structure_from": "r²SCAN+rVV10 in our DFT code relaxed it, after a search with a learned potential. In that functional the step's energy is +0.77 eV, where a negative one is downhill. That doesn't show that the step occurs, and the product may have lower forms.", "series": ["Core levels after a step on several surfaces: first Si(OEt)₄ binds at X–H and loses OEt as EtOH; and in this step the grafted group loses OEt as EtOH to another X–H, changing the surface", "Core levels after a step on amorphous SiO₂ with 4.1 OH per nm²: first M(OEt)₄ binds at O–H and loses OEt as EtOH; and in this step the grafted group loses OEt as EtOH to another O–H, changing the central atom M", "Core levels after a step on amorphous SiO₂ with 4.1 OH per nm²: first SiL₄ binds at O–H and loses L as HL; and in this step the grafted group loses L as HL to another O–H, changing the ligand L", "Core levels after a step on amorphous SiO₂ with 4.1 OH per nm²: first a precursor of Si binds at O–H and loses OEt as EtOH; and in this step the grafted group loses OEt as EtOH to another O–H, changing the rest of the precursor", "Core levels after a step on amorphous SiO₂ with 4.1 OH per nm²: Si(OEt)₄ loses one OEt after another, the first as it arrives from the gas, changing the number of ligands already lost"], "slab": "The slab was cut from a glass that the learned potential PET-MAD-S 1.6 quenched from the melt, and that r²SCAN+rVV10 relaxed to zero stress. Its lower part is held, and the cut bonds there are capped with H or OH. That potential chose which silanols to condense, and annealed the top, and r²SCAN+rVV10 then chose among several forms. Here its cell has 62 O, 30 Si, 20 H and 4 C in all, on 1.45 nm², which makes 0.69 of the added species per nm². This is one patch of 1.5 nm² of one glass, whose sites differ from each other and from other patches'. It has strained small rings, and hollows about 5 Å deep. The clean face is metastable, as a rearranged form of a slab of 101 atoms lies about 1.6 eV lower in r²SCAN+rVV10.", "definition": "A binding energy is the energy that takes one electron out of that atom's core shell, with the other electrons relaxed and the nuclei held, as in the main line of an X-ray photoelectron spectrum (XPS). It counts from the clean face's vacuum level, with the substrate's own lines held where they are on the clean face, as spectra are aligned in practice. A measured spectrum counts from the sample's Fermi level, and so lies several eV lower, so it's the distances between the lines here, the substrate's included, that compare with one. A shift is this line less the other, so that a positive one is a higher binding energy. Its initial-state part is the change in the depth of the shell's Kohn–Sham level without a hole, and its final-state part is the rest, which is negative where the hole is better screened. Satellites, multiplets and vibrations are left out.", "method": "Plane-wave PAW DFT in VASP 6.6.1, in r²SCAN, HSE06 and PBEsol, all on that one structure, with a cutoff of 450 eV, real-space projectors, Gaussian smearing of 0.05 eV, the Γ point, and the Coulomb kernel cut off across the vacuum. The PAW files are O, Si_GW, H and C. Each energy is the difference of two self-consistent total energies, with and without the hole (ΔSCF). The hole is spherical and has no spin, and the rest of the core is frozen. The runs have no spin. The electron leaves the slab. Our own classical correction turns the thin slab, with a hole in every cell, into a thick solid with one hole. It treats the hole as a charge in a layered dielectric (after Komsa and Pasquarello, Phys. Rev. Lett. 110, 095505, 2013), whose permittivity is the slab's own answer to a field in r²SCAN. With a hole the bands' fillings are held, with few or no empty bands, so VASP's warnings of too few bands and of their order are expected. The energy is minimised until a step gains under 3 meV, or for at most 16 steps (twice, if those still gain over 30), in PBEsol from the ground state's orbitals, and then in each other functional from the last one's. That aims at the state which grows out of the ground state, though where the hole pulls an empty level down, electrons can drift into it. Charges are Bader's, from critic2, and count the hole's own. They're only a rough guide to a shift, since a hole makes its atom's basin swell, and the border between two atoms of one element moves easily. So a species' gain of Bader electrons overstates what the hole draws from the slab, most of all where its atom is bonded to the surface. A bond here is a distance within about 0.4 Å of the sum of two covalent radii. For H that is 0.3 Å, so a line's fragment may be named without an H that bridges to the surface.", "scale": "The calculation gives only differences, so each functional is made to match one measured line of each element, which no shift depends on: Si 2p3/2 at 107.1 eV in SiH4 gas (our estimate from the 107.3 eV that Ozaki et al., 2016 give for Si 2p, which we take for the doublet's centre); O 1s at 539.9 eV in H2O gas (as given by Ozaki et al., 2016); C 1s at 290.84 eV in CH4 gas (as given by Wang and Chong, 2025).", "known_errors": "Our lab check was on OH, water and small molecules on oxides, half of them on TiO₂. r²SCAN missed 14 measured shifts between two lines of one element in one sample by 0.30 eV on average, or 11% of their mean size (HSE06 by 0.31 eV and PBEsol by 0.29 eV), and by 1.1 at most, and had the right sign in 14 of the 14 of 0.2 eV or more. It missed 4 distances between lines of unlike elements by 0.34 eV on average, or 0.16% (HSE06 by 0.26 eV and PBEsol by 0.53 eV), and by 0.5 at most. That met our own marks. It had no case like this one, with such a species on this sort of substrate, so these values' errors may be larger. On the molecules by which we chose the PAW files, r²SCAN's shifts differed on average from those of all-electron PySCF, whose whole core relaxes, by 0.18 eV for Si (7%; 6 molecules; 0.11 eV in the final-state part alone), 0.03 eV for O (2%; 8 molecules; 0.05 eV in the final-state part alone) and 0.05 eV for C (1%; 10 molecules; 0.03 eV in the final-state part alone). In tests on a few insulators and semiconductors, a line moved by 0.03 eV on average and 0.16 at most with the holes twice as far apart, at the same coverage (21 holes, in PBEsol); by 0.03 eV on average and 0.10 at most with a thicker slab (9 holes, in PBEsol); by 0.01 eV on average and 0.08 at most with a finer k-mesh (15 holes, in PBEsol); by 0.03 eV on average and 0.13 at most with a cutoff of 600 eV and exact projectors (9 holes, in r²SCAN). Between our thin slabs of one compound, the distance of the substrate's own lines from each other varies by up to about 0.4 eV (0.7 in SrTiO₃). No shift of a surface species from a free molecule was checked against measurements, and such a one also has the error of the face's vacuum level. The lines are for this coverage, and include the field of the species in the other cells. In three PBEsol tests outside metals, a quarter of the coverage moved a line by 0.14 to 0.37 eV, or 14 to 27% of the species' change to the vacuum level. A line also depends on its structure: bonds 0.02 Å shorter moved one molecule's Hf 4f by 0.22 eV.", "substrate": {"about": "Its own lines are of a hole on one atom near the clean slab's middle, which is only 5 Å under its outermost atoms, moved by their initial-state shifts to the mean of that element's atoms there.", "binding_energy_eV": {"Si 2p3/2": {"r²SCAN": 108.86, "HSE06": 108.91, "PBEsol": 108.59}, "O 1s": {"r²SCAN": 538.2, "HSE06": 538.17, "PBEsol": 538.16}}, "standard_deviation_of_those_atoms'_levels_in_r²SCAN_eV": {"Si": 0.18, "O": 0.16}, "electronic_permittivity_in_the_slab's_middle_in_r²SCAN": 2.3, "change_of_the_vacuum_level_from_the_clean_face's_in_r²SCAN_eV": -0.38}, "lines": [{"line": "Si 2p3/2", "atom": "Si1", "which_is": "Si in C4H10O2Si, bonded to 2 O, and to 2 O of the surface", "atoms_like_it_with_itself": 1, "bond_lengths_ang": {"O": [1.61, 1.62], "surface O": [1.63, 1.66]}, "height_over_the_clean_face's_outermost_heavy_atom_ang": 0.5, "binding_energy_eV": {"r²SCAN": 108.6, "HSE06": 108.65, "PBEsol": 108.38}, "shifts": [{"from": "the substrate's own line", "eV": {"r²SCAN": -0.26, "HSE06": -0.26, "PBEsol": -0.21}, "initial-state_part_in_r²SCAN_eV": -0.39, "final-state_part_in_r²SCAN_eV": 0.13}, {"from": "free Si(OEt)4's Si bonded to 4 O", "eV": {"r²SCAN": 1.09, "HSE06": 1.1, "PBEsol": 1.02}, "initial-state_part_in_r²SCAN_eV": 1.62, "final-state_part_in_r²SCAN_eV": -0.53}], "in_r²SCAN": {"bader_charge_without_and_with_the_hole_e": [3.21, 3.44], "species'_gain_of_bader_electrons_with_the_hole": 0.37, "correction_for_the_hole's_images_already_included_eV": 2.44}}, {"line": "O 1s", "atom": "O2", "which_is": "O in C4H10O2Si, bonded to C and Si", "atoms_like_it_with_itself": 2, "bond_lengths_ang": {"C": [1.44], "Si": [1.61]}, "height_over_the_clean_face's_outermost_heavy_atom_ang": 1.9, "binding_energy_eV": {"r²SCAN": 538.09, "HSE06": 538.09, "PBEsol": 538.15}, "shifts": [{"from": "the substrate's own line", "eV": {"r²SCAN": -0.11, "HSE06": -0.08, "PBEsol": -0.01}, "initial-state_part_in_r²SCAN_eV": -0.27, "final-state_part_in_r²SCAN_eV": 0.16}, {"from": "free Si(OEt)4's O bonded to C and Si", "eV": {"r²SCAN": 0.54, "HSE06": 0.55, "PBEsol": 0.49}, "initial-state_part_in_r²SCAN_eV": 1.03, "final-state_part_in_r²SCAN_eV": -0.49}], "in_r²SCAN": {"bader_charge_without_and_with_the_hole_e": [-1.41, -0.78], "species'_gain_of_bader_electrons_with_the_hole": 0.12, "range_of_the_like_atoms'_initial-state_shifts_from_this_one_eV": [0.0, 0.27], "correction_for_the_hole's_images_already_included_eV": 2.54}}, {"line": "C 1s", "atom": "C3", "which_is": "C in C4H10O2Si, bonded to 2 H, O and C", "atoms_like_it_with_itself": 2, "bond_lengths_ang": {"H": [1.09, 1.09], "O": [1.45], "C": [1.51]}, "height_over_the_clean_face's_outermost_heavy_atom_ang": 1.8, "binding_energy_eV": {"r²SCAN": 292.22, "HSE06": 292.27, "PBEsol": 292.17}, "shifts": [{"from": "free Si(OEt)4's C bonded to 2 H, O and C", "eV": {"r²SCAN": 0.23, "HSE06": 0.23, "PBEsol": 0.18}, "initial-state_part_in_r²SCAN_eV": 0.77, "final-state_part_in_r²SCAN_eV": -0.54}], "in_r²SCAN": {"bader_charge_without_and_with_the_hole_e": [0.43, -0.57], "species'_gain_of_bader_electrons_with_the_hole": 0.09, "correction_for_the_hole's_images_already_included_eV": 2.56}}, {"line": "C 1s", "atom": "C4", "which_is": "C in C4H10O2Si, bonded to 3 H and C", "atoms_like_it_with_itself": 2, "bond_lengths_ang": {"H": [1.09, 1.09, 1.09], "C": [1.51]}, "height_over_the_clean_face's_outermost_heavy_atom_ang": 2.1, "binding_energy_eV": {"r²SCAN": 290.56, "HSE06": 290.58, "PBEsol": 290.52}, "shifts": [{"from": "free Si(OEt)4's C bonded to 3 H and C", "eV": {"r²SCAN": 0.13, "HSE06": 0.14, "PBEsol": 0.07}, "initial-state_part_in_r²SCAN_eV": 0.61, "final-state_part_in_r²SCAN_eV": -0.48}], "in_r²SCAN": {"bader_charge_without_and_with_the_hole_e": [0.04, -1.13], "species'_gain_of_bader_electrons_with_the_hole": 0.05, "correction_for_the_hole's_images_already_included_eV": 2.58}}, {"line": "O 1s", "atom": "O5", "which_is": "surface O bonded to Si, and to Si of the species", "atoms_like_it_with_itself": 2, "bond_lengths_ang": {"Si": [1.62], "species Si": [1.63]}, "height_over_the_clean_face's_outermost_heavy_atom_ang": -0.3, "binding_energy_eV": {"r²SCAN": 538.27, "HSE06": 538.26, "PBEsol": 538.25}, "shifts": [{"from": "the substrate's own line", "eV": {"r²SCAN": 0.06, "HSE06": 0.09, "PBEsol": 0.09}, "initial-state_part_in_r²SCAN_eV": -0.07, "final-state_part_in_r²SCAN_eV": 0.13}], "in_r²SCAN": {"bader_charge_without_and_with_the_hole_e": [-1.61, -0.89], "range_of_the_like_atoms'_initial-state_shifts_from_this_one_eV": [0.0, 0.28], "correction_for_the_hole's_images_already_included_eV": 2.37}}], "agreement_of_the_functionals": {"shifts_whose_sign_they_agree_on": 4, "shifts_whose_sign_they_disagree_on": 0, "other_shifts_within_0.1_eV_of_zero_in_one_or_more": 3, "their_mean_span": "0.06 eV, or 18% of the shifts' mean size"}, "clean_face's_top_atoms'_binding_energies_in_r²SCAN_eV": ["O bonded to H and Si, 0.0 Å deep: 537.80", "O bonded to H and Si, 0.4 Å deep: 538.92", "Si bonded to 4 O, 1.7 Å deep: 108.88", "O bonded to 2 Si, 2.8 Å deep: 538.15"], "structure": {"about": "In Å, with z along the outward normal. The atoms with lines are numbered, and the rest of the species and the slab's nearest atoms follow.", "cell_ang": [[12.048, 0.0, 0.0], [-0.184, 12.041, 0.0], [0.0, 0.0, 24.0]], "atoms": ["Si1 0.00 0.00 0.00", "O2 -0.26 0.65 1.45", "C3 -0.26 -2.32 1.36", "C4 -0.23 3.08 1.61", "O5 1.30 0.58 -0.78", "C 0.84 -2.49 2.38", "O 0.25 -1.58 0.21", "H 1.18 -1.52 2.74", "H 0.46 -3.06 3.23", "H 1.68 -3.04 1.96", "H -0.61 -3.28 0.97", "H -1.12 -1.79 1.77", "C -1.03 1.81 1.80", "H 0.00 3.26 0.56", "H -0.82 3.93 1.97", "H 0.70 3.04 2.17", "H -1.31 1.68 2.84", "H -1.94 1.83 1.20", "Si 1.37 1.83 -1.81", "O -1.29 0.32 -1.00", "H 1.35 -3.08 -0.44", "O -0.11 2.45 -1.96", "O -2.67 2.54 -1.22", "O 2.38 2.97 -1.21", "O 1.89 1.33 -3.28", "H -2.42 -1.06 -0.66", "O -2.67 -1.99 -0.51", "O 1.42 -3.95 -0.85", "O -1.08 -3.80 -1.79", "Si -1.53 1.65 -1.93", "H -2.79 3.47 -1.46", "Si -2.47 -2.94 -1.79", "Si 0.47 -4.09 -2.15"]}, "run_times": ["the ground state of a slab in VASP, in PBEsol and then r²SCAN and then HSE06, with its answer to a field (116 atoms): 922 s on 16 vCPUs (AMD EPYC).", "a core hole of a slab in VASP, in PBEsol and then r²SCAN and then HSE06, 5 runs (116 atoms): 412 to 776 s each on 16 vCPUs (AMD EPYC, Intel Xeon)."]}